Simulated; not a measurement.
{"series": "Ions by the loss of X from V(O)X, in the gas", "what_changes": "the ligand X", "about": "These values are gathered from the members' own records, and the series may have further members that aren't given here. A pair of members is compared in the methods that have both. The methods disagree on it if two put it in opposite orders, each by more than any stated margin, and it's otherwise too close to tell if one is within that margin. Signs are counted likewise. A percentage is null where the mean size is within the margin. Agreement between methods doesn't show that they're right.", "quantities": [{"quantity": "the threshold at 0 K of dissociative attachment, with the electron on what is lost, in eV", "methods_and_checks": ["A threshold is the least energy that an electron has to bring for the parts at rest, with no barrier or resonance calculated, and a negative one means that the step gives out energy. Single points in PySCF, in a triple-zeta basis with diffuse functions (quadruple zeta for CCSD(T)), on ωB97X-D3(BJ) structures, with a shared spin–orbit shift and, unless the value is vertical, zero-point energy. A member may never have been made. Each ion has the lowest form that any start reached. Other isomers weren't searched for, and may lie lower. Thresholds of attachment aren't checked against measurements."], "members": [{"member": "e⁻ + V(O)H → VO + H⁻ (X = H)", "ωB97M-V": 1.84, "PBE0-D3(BJ)": 1.72, "r²SCAN-D4": 1.72, "B2GP-PLYP-D3(BJ)": 1.88, "CCSD(T)": 1.79}, {"member": "e⁻ + V(O)Me → VO + CH3⁻ (X = Me)", "ωB97M-V": 2.35, "PBE0-D3(BJ)": 2.26, "r²SCAN-D4": 2.32, "B2GP-PLYP-D3(BJ)": 2.29, "CCSD(T)": 2.32}, {"member": "e⁻ + VOF → VO + F⁻ (X = F)", "ωB97M-V": 2.45, "PBE0-D3(BJ)": 2.25, "r²SCAN-D4": 2.26, "B2GP-PLYP-D3(BJ)": 2.31, "CCSD(T)": 2.4}, {"member": "e⁻ + VOCl → VO + Cl⁻ (X = Cl)", "ωB97M-V": 0.94, "PBE0-D3(BJ)": 0.77, "r²SCAN-D4": 0.7, "B2GP-PLYP-D3(BJ)": 0.92, "CCSD(T)": 0.93}, {"member": "e⁻ + VOBr → VO + Br⁻ (X = Br)", "ωB97M-V": 0.6, "PBE0-D3(BJ)": 0.44, "r²SCAN-D4": 0.35, "B2GP-PLYP-D3(BJ)": 0.61, "CCSD(T)": 0.58}, {"member": "e⁻ + VO(NH2) → VO + NH2⁻ (X = NH2, amido)", "ωB97M-V": 2.76, "PBE0-D3(BJ)": 2.62, "r²SCAN-D4": 2.64, "B2GP-PLYP-D3(BJ)": 2.65, "CCSD(T)": 2.68}, {"member": "e⁻ + VO(OH) → VO + OH⁻ (X = OH, hydroxo)", "ωB97M-V": 2.86, "PBE0-D3(BJ)": 2.68, "r²SCAN-D4": 2.64, "B2GP-PLYP-D3(BJ)": 2.72, "CCSD(T)": 2.78}, {"member": "e⁻ + VO(OMe) → VO + OCH3⁻ (X = OMe, methoxo)", "ωB97M-V": 2.55, "PBE0-D3(BJ)": 2.34, "r²SCAN-D4": 2.28, "B2GP-PLYP-D3(BJ)": 2.5, "CCSD(T)": 2.56}, {"member": "e⁻ + VO(OiPr) → VO + OiPr⁻ (X = OiPr, isopropoxo)", "ωB97M-V": 2.36, "PBE0-D3(BJ)": 2.17, "r²SCAN-D4": 2.11, "B2GP-PLYP-D3(BJ)": 2.31, "CCSD(T)": 2.39}], "agreement": {"margin": 0.05, "all methods": {"on_each_member's_sign": {"agree": 9, "disagree": 0}, "on_each_pair's_order": {"agree": 30, "disagree": 2, "too_close_to_tell": 4}}, "PBE0-D3(BJ) against ωB97M-V": {"on_each_member's_sign": {"agree": 9, "disagree": 0}, "on_each_pair's_order": {"agree": 34, "disagree": 0, "too_close_to_tell": 2}, "mean_difference": -0.162, "mean_absolute_difference_as_percent_of_the_mean_size": 7.8, "mean_absolute_difference_in_changes_between_members_as_percent_of_their_mean_size": 5.2}, "r²SCAN-D4 against ωB97M-V": {"on_each_member's_sign": {"agree": 9, "disagree": 0}, "on_each_pair's_order": {"agree": 31, "disagree": 1, "too_close_to_tell": 4}, "mean_difference": -0.188, "mean_absolute_difference_as_percent_of_the_mean_size": 9.0, "mean_absolute_difference_in_changes_between_members_as_percent_of_their_mean_size": 10.4}, "B2GP-PLYP-D3(BJ) against ωB97M-V": {"on_each_member's_sign": {"agree": 9, "disagree": 0}, "on_each_pair's_order": {"agree": 33, "disagree": 0, "too_close_to_tell": 3}, "mean_difference": -0.0578, "mean_absolute_difference_as_percent_of_the_mean_size": 3.3, "mean_absolute_difference_in_changes_between_members_as_percent_of_their_mean_size": 8.5}, "CCSD(T) against ωB97M-V": {"on_each_member's_sign": {"agree": 9, "disagree": 0}, "on_each_pair's_order": {"agree": 34, "disagree": 0, "too_close_to_tell": 2}, "mean_difference": -0.0311, "mean_absolute_difference_as_percent_of_the_mean_size": 1.9, "mean_absolute_difference_in_changes_between_members_as_percent_of_their_mean_size": 5.1}}}, {"quantity": "the threshold at 0 K of dissociative ionisation, in eV", "methods_and_checks": ["A threshold is the least energy that an electron has to bring for the parts at rest, with no barrier or resonance calculated, and a negative one means that the step gives out energy. Single points in PySCF, in a triple-zeta basis with diffuse functions (quadruple zeta for CCSD(T)), on ωB97X-D3(BJ) structures, with a shared spin–orbit shift and, unless the value is vertical, zero-point energy. A member may never have been made. Each ion has the lowest form that any start reached. Other isomers weren't searched for, and may lie lower. The check that follows covers only the members that are marked as within it. On 16 measured thresholds of dissociative ionisation (of halomethanes, three hydrides and three carbonyls), ωB97M-V is off by a mean of 0.25 eV (2.1%), which passes the limit of 3% that was set beforehand, as do its trends."], "members": [{"member": "e⁻ + V(O)H → VO⁺ + H + 2 e⁻ (X = H)", "ωB97M-V": 9.8, "PBE0-D3(BJ)": 9.76, "r²SCAN-D4": 10.0, "B2GP-PLYP-D3(BJ)": 9.61, "CCSD(T)": 9.79}, {"member": "e⁻ + V(O)Me → VO⁺ + CH3 + 2 e⁻ (X = Me)", "ωB97M-V": 9.61, "PBE0-D3(BJ)": 9.64, "r²SCAN-D4": 9.79, "B2GP-PLYP-D3(BJ)": 9.47, "CCSD(T)": 9.65}, {"member": "e⁻ + VOF → VO⁺ + F + 2 e⁻ (X = F)", "ωB97M-V": 12.98, "PBE0-D3(BJ)": 12.93, "r²SCAN-D4": 13.15, "B2GP-PLYP-D3(BJ)": 12.89, "CCSD(T)": 13.02}, {"member": "e⁻ + VOCl → VO⁺ + Cl + 2 e⁻ (X = Cl)", "ωB97M-V": 11.73, "PBE0-D3(BJ)": 11.75, "r²SCAN-D4": 11.88, "B2GP-PLYP-D3(BJ)": 11.65, "CCSD(T)": 11.73}, {"member": "e⁻ + VOBr → VO⁺ + Br + 2 e⁻ (X = Br)", "ωB97M-V": 11.04, "PBE0-D3(BJ)": 11.16, "r²SCAN-D4": 11.28, "B2GP-PLYP-D3(BJ)": 11.07, "CCSD(T)": 11.11}, {"member": "e⁻ + VO(NH2) → VO⁺ + NH2 + 2 e⁻ (X = NH2, amido)", "ωB97M-V": 10.63, "PBE0-D3(BJ)": 10.62, "r²SCAN-D4": 10.77, "B2GP-PLYP-D3(BJ)": 10.51, "CCSD(T)": 10.68}, {"member": "e⁻ + VO(OH) → VO⁺ + OH + 2 e⁻ (X = OH, hydroxo)", "ωB97M-V": 11.76, "PBE0-D3(BJ)": 11.72, "r²SCAN-D4": 11.85, "B2GP-PLYP-D3(BJ)": 11.69, "CCSD(T)": 11.83}, {"member": "e⁻ + VO(OMe) → VO⁺ + OCH3 + 2 e⁻ (X = OMe, methoxo)", "ωB97M-V": 11.22, "PBE0-D3(BJ)": 11.17, "r²SCAN-D4": 11.27, "B2GP-PLYP-D3(BJ)": 11.22, "CCSD(T)": 11.38}, {"member": "e⁻ + VO(OiPr) → VO⁺ + OiPr + 2 e⁻ (X = OiPr, isopropoxo)", "ωB97M-V": 11.29, "PBE0-D3(BJ)": 11.25, "r²SCAN-D4": 11.38, "B2GP-PLYP-D3(BJ)": 11.3, "CCSD(T)": 11.49}], "agreement": {"margin": 0.05, "all methods": {"on_each_member's_sign": {"agree": 9, "disagree": 0}, "on_each_pair's_order": {"agree": 34, "disagree": 0, "too_close_to_tell": 2}}, "PBE0-D3(BJ) against ωB97M-V": {"on_each_member's_sign": {"agree": 9, "disagree": 0}, "on_each_pair's_order": {"agree": 34, "disagree": 0, "too_close_to_tell": 2}, "mean_difference": -0.00667, "mean_absolute_difference_as_percent_of_the_mean_size": 0.4, "mean_absolute_difference_in_changes_between_members_as_percent_of_their_mean_size": 4.9}, "r²SCAN-D4 against ωB97M-V": {"on_each_member's_sign": {"agree": 9, "disagree": 0}, "on_each_pair's_order": {"agree": 34, "disagree": 0, "too_close_to_tell": 2}, "mean_difference": 0.146, "mean_absolute_difference_as_percent_of_the_mean_size": 1.3, "mean_absolute_difference_in_changes_between_members_as_percent_of_their_mean_size": 6.0}, "B2GP-PLYP-D3(BJ) against ωB97M-V": {"on_each_member's_sign": {"agree": 9, "disagree": 0}, "on_each_pair's_order": {"agree": 35, "disagree": 0, "too_close_to_tell": 1}, "mean_difference": -0.0722, "mean_absolute_difference_as_percent_of_the_mean_size": 0.7, "mean_absolute_difference_in_changes_between_members_as_percent_of_their_mean_size": 7.3}, "CCSD(T) against ωB97M-V": {"on_each_member's_sign": {"agree": 9, "disagree": 0}, "on_each_pair's_order": {"agree": 35, "disagree": 0, "too_close_to_tell": 1}, "mean_difference": 0.0689, "mean_absolute_difference_as_percent_of_the_mean_size": 0.6, "mean_absolute_difference_in_changes_between_members_as_percent_of_their_mean_size": 6.5}}}, {"quantity": "the threshold at 0 K of dissociative attachment, with the electron on what remains, in eV", "methods_and_checks": ["A threshold is the least energy that an electron has to bring for the parts at rest, with no barrier or resonance calculated, and a negative one means that the step gives out energy. Single points in PySCF, in a triple-zeta basis with diffuse functions (quadruple zeta for CCSD(T)), on ωB97X-D3(BJ) structures, with a shared spin–orbit shift and, unless the value is vertical, zero-point energy. A member may never have been made. Each ion has the lowest form that any start reached. Other isomers weren't searched for, and may lie lower. Thresholds of attachment aren't checked against measurements."], "members": [{"member": "e⁻ + V(O)H → VO⁻ + H (X = H)", "note": "In the reference determinant of CCSD(T), VO⁻ is a mixture of spins (⟨S²⟩ is 2.18, against 2.00 for a pure triplet), which makes CCSD(T) and B2GP-PLYP-D3(BJ) less sure.", "ωB97M-V": 1.46, "PBE0-D3(BJ)": 1.37, "r²SCAN-D4": 1.54, "B2GP-PLYP-D3(BJ)": 1.43, "CCSD(T)": 1.31}, {"member": "e⁻ + V(O)Me → VO⁻ + CH3 (X = Me)", "note": "In the reference determinant of CCSD(T), VO⁻ is a mixture of spins (⟨S²⟩ is 2.18, against 2.00 for a pure triplet), which makes CCSD(T) and B2GP-PLYP-D3(BJ) less sure.", "ωB97M-V": 1.27, "PBE0-D3(BJ)": 1.26, "r²SCAN-D4": 1.34, "B2GP-PLYP-D3(BJ)": 1.28, "CCSD(T)": 1.17}, {"member": "e⁻ + VOF → VO⁻ + F (X = F)", "note": "In the reference determinant of CCSD(T), VO⁻ is a mixture of spins (⟨S²⟩ is 2.18, against 2.00 for a pure triplet), which makes CCSD(T) and B2GP-PLYP-D3(BJ) less sure.", "ωB97M-V": 4.64, "PBE0-D3(BJ)": 4.54, "r²SCAN-D4": 4.69, "B2GP-PLYP-D3(BJ)": 4.7, "CCSD(T)": 4.54}, {"member": "e⁻ + VOCl → VO⁻ + Cl (X = Cl)", "note": "In the reference determinant of CCSD(T), VO⁻ is a mixture of spins (⟨S²⟩ is 2.18, against 2.00 for a pure triplet), which makes CCSD(T) and B2GP-PLYP-D3(BJ) less sure.", "ωB97M-V": 3.39, "PBE0-D3(BJ)": 3.37, "r²SCAN-D4": 3.42, "B2GP-PLYP-D3(BJ)": 3.47, "CCSD(T)": 3.25}, {"member": "e⁻ + VOBr → VO⁻ + Br (X = Br)", "note": "In the reference determinant of CCSD(T), VO⁻ is a mixture of spins (⟨S²⟩ is 2.18, against 2.00 for a pure triplet), which makes CCSD(T) and B2GP-PLYP-D3(BJ) less sure.", "ωB97M-V": 2.69, "PBE0-D3(BJ)": 2.77, "r²SCAN-D4": 2.83, "B2GP-PLYP-D3(BJ)": 2.89, "CCSD(T)": 2.63}, {"member": "e⁻ + VO(NH2) → VO⁻ + NH2 (X = NH2, amido)", "note": "In the reference determinant of CCSD(T), VO⁻ is a mixture of spins (⟨S²⟩ is 2.18, against 2.00 for a pure triplet), which makes CCSD(T) and B2GP-PLYP-D3(BJ) less sure.", "ωB97M-V": 2.29, "PBE0-D3(BJ)": 2.23, "r²SCAN-D4": 2.32, "B2GP-PLYP-D3(BJ)": 2.33, "CCSD(T)": 2.2}, {"member": "e⁻ + VO(OH) → VO⁻ + OH (X = OH, hydroxo)", "note": "In the reference determinant of CCSD(T), VO⁻ is a mixture of spins (⟨S²⟩ is 2.18, against 2.00 for a pure triplet), which makes CCSD(T) and B2GP-PLYP-D3(BJ) less sure.", "ωB97M-V": 3.42, "PBE0-D3(BJ)": 3.33, "r²SCAN-D4": 3.4, "B2GP-PLYP-D3(BJ)": 3.5, "CCSD(T)": 3.35}, {"member": "e⁻ + VO(OMe) → VO⁻ + OCH3 (X = OMe, methoxo)", "note": "In the reference determinant of CCSD(T), VO⁻ is a mixture of spins (⟨S²⟩ is 2.18, against 2.00 for a pure triplet), which makes CCSD(T) and B2GP-PLYP-D3(BJ) less sure.", "ωB97M-V": 2.87, "PBE0-D3(BJ)": 2.79, "r²SCAN-D4": 2.82, "B2GP-PLYP-D3(BJ)": 3.04, "CCSD(T)": 2.9}, {"member": "e⁻ + VO(OiPr) → VO⁻ + OiPr (X = OiPr, isopropoxo)", "note": "In the reference determinant of CCSD(T), VO⁻ is a mixture of spins (⟨S²⟩ is 2.18, against 2.00 for a pure triplet), which makes CCSD(T) and B2GP-PLYP-D3(BJ) less sure.", "ωB97M-V": 2.95, "PBE0-D3(BJ)": 2.87, "r²SCAN-D4": 2.93, "B2GP-PLYP-D3(BJ)": 3.12, "CCSD(T)": 3.01}], "agreement": {"margin": 0.05, "all methods": {"on_each_member's_sign": {"agree": 9, "disagree": 0}, "on_each_pair's_order": {"agree": 34, "disagree": 0, "too_close_to_tell": 2}}, "PBE0-D3(BJ) against ωB97M-V": {"on_each_member's_sign": {"agree": 9, "disagree": 0}, "on_each_pair's_order": {"agree": 34, "disagree": 0, "too_close_to_tell": 2}, "mean_difference": -0.05, "mean_absolute_difference_as_percent_of_the_mean_size": 2.4, "mean_absolute_difference_in_changes_between_members_as_percent_of_their_mean_size": 5.1}, "r²SCAN-D4 against ωB97M-V": {"on_each_member's_sign": {"agree": 9, "disagree": 0}, "on_each_pair's_order": {"agree": 34, "disagree": 0, "too_close_to_tell": 2}, "mean_difference": 0.0344, "mean_absolute_difference_as_percent_of_the_mean_size": 2.0, "mean_absolute_difference_in_changes_between_members_as_percent_of_their_mean_size": 5.8}, "B2GP-PLYP-D3(BJ) against ωB97M-V": {"on_each_member's_sign": {"agree": 9, "disagree": 0}, "on_each_pair's_order": {"agree": 35, "disagree": 0, "too_close_to_tell": 1}, "mean_difference": 0.0867, "mean_absolute_difference_as_percent_of_the_mean_size": 3.4, "mean_absolute_difference_in_changes_between_members_as_percent_of_their_mean_size": 7.7}, "CCSD(T) against ωB97M-V": {"on_each_member's_sign": {"agree": 9, "disagree": 0}, "on_each_pair's_order": {"agree": 35, "disagree": 0, "too_close_to_tell": 1}, "mean_difference": -0.0689, "mean_absolute_difference_as_percent_of_the_mean_size": 3.2, "mean_absolute_difference_in_changes_between_members_as_percent_of_their_mean_size": 6.7}}}]}